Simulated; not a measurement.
{"property": "core-level binding energies and their shifts (XPS)", "surface": "GaAs(110), with one OH on each top Ga and one H on each top As", "species": "What this step leaves on the surface.", "step": "First ligand exchange, on GaAs(110), with one OH on each top Ga and one H on each top As: AlMe₃ monomer binds at O–H and loses Me as CH₄", "equation": "O–H* + AlMe₃ → O–AlMe₂* + CH₄", "notation": "A star marks what is bound to the surface. Me is methyl. AlMe₃ arrives as a monomer. Such compounds can form dimers or chains, and the energies leave out what it takes to part those.", "molecules": ["AlMe₃, trimethylaluminium (TMA)", "CH₄, methane"], "structure_from": "r²SCAN+rVV10 in our DFT code relaxed it, after a search with a learned potential. In that functional the step's energy is -2.71 eV, where a negative one is downhill. That doesn't show that the step occurs, and the product may have lower forms.", "series": ["Core levels after a step on several surfaces: AlMe₃ monomer binds at X–H and loses Me as CH₄, changing the surface", "Core levels after a step on GaAs(110), with one OH on each top Ga and one H on each top As: MMe₃ binds at O–H and loses Me as CH₄, changing the central atom M"], "slab": "The slab was cut from the bulk crystal, with 5 atomic layers and the same ending on its back. That and the lowest 2 atomic layers are held. The best arrangements from annealing with the learned potential PET-MAD-S were at most 0.01 eV lower in DFT. Here its cell has 30 Ga, 30 As, 12 O, 29 H, Al and 2 C in all, on 1.35 nm², which makes 0.74 of the added species per nm². The clean face is metastable, as a rearranged form of a slab of 96 atoms lies about 0.8 eV lower in r²SCAN+rVV10.", "definition": "A binding energy is the energy that takes one electron out of that atom's core shell, with the other electrons relaxed and the nuclei held, as in the main line of an X-ray photoelectron spectrum (XPS). It counts from the clean face's vacuum level, with the substrate's own lines held where they are on the clean face, as spectra are aligned in practice. A measured spectrum counts from the sample's Fermi level, and so lies several eV lower, so it's the distances between the lines here, the substrate's included, that compare with one. A shift is this line less the other, so that a positive one is a higher binding energy. Its initial-state part is the change in the depth of the shell's Kohn–Sham level without a hole, and its final-state part is the rest, which is negative where the hole is better screened. Satellites, multiplets and vibrations are left out.", "method": "Plane-wave PAW DFT in VASP 6.6.1, in r²SCAN, HSE06 and PBEsol, all on that one structure, with a cutoff of 450 eV, real-space projectors, Gaussian smearing of 0.05 eV, a shifted 2×2 mesh, and the Coulomb kernel cut off across the vacuum. The PAW files are Ga_d, As_GW, O, H, Al_GW and C. Each energy is the difference of two self-consistent total energies, with and without the hole (ΔSCF). The hole is spherical and has no spin, and the rest of the core is frozen. The runs have no spin. The electron leaves the slab. Our own classical correction turns the thin slab, with a hole in every cell, into a thick solid with one hole. It treats the hole as a charge in a layered dielectric (after Komsa and Pasquarello, Phys. Rev. Lett. 110, 095505, 2013), whose permittivity is the slab's own answer to a field in r²SCAN. With a hole the bands' fillings are held, with few or no empty bands, so VASP's warnings of too few bands and of their order are expected. The energy is minimised until a step gains under 3 meV, or for at most 16 steps (twice, if those still gain over 30), in PBEsol from the ground state's orbitals, and then in each other functional from the last one's. That aims at the state which grows out of the ground state, though where the hole pulls an empty level down, electrons can drift into it. HSE06 took one point of that mesh, plus r²SCAN's change from there to the whole mesh. Charges are Bader's, from critic2, and count the hole's own. They're only a rough guide to a shift, since a hole makes its atom's basin swell, and the border between two atoms of one element moves easily. So a species' gain of Bader electrons overstates what the hole draws from the slab, most of all where its atom is bonded to the surface. A bond here is a distance within about 0.4 Å of the sum of two covalent radii. For H that is 0.3 Å, so a line's fragment may be named without an H that bridges to the surface.", "scale": "The calculation gives only differences, so each functional is made to match one measured line of each element, which no shift depends on: Al 2p3/2 at 72.7 eV from the Fermi level in aluminium (as given by Preobrajenski et al., 2021), with HSE06 made to match r²SCAN on AlCl3 gas instead; C 1s at 290.84 eV in CH4 gas (as given by Wang and Chong, 2025); O 1s at 539.9 eV in H2O gas (as given by Ozaki et al., 2016); As 3d5/2 at 41.7 eV from the Fermi level in arsenic (as given by the X-Ray Data Booklet), with HSE06 made to match r²SCAN on AsH3 gas instead; Ga 2p3/2 at 1116.4 eV from the Fermi level in gallium (as given by the X-Ray Data Booklet), with HSE06 made to match r²SCAN on GaMe3 gas instead. ", "known_errors": "Our lab check was on bare and ended faces of Si, Ge, diamond and SiC, small organic molecules on Si and Ge, and bare III–V faces. r²SCAN missed 31 measured shifts between two lines of one element in one sample by 0.12 eV on average, or 25% of their mean size (HSE06 by 0.12 eV and PBEsol by 0.14 eV), and by 0.6 at most, and had the right sign in 24 of the 25 of 0.2 eV or more. It missed 6 distances between lines of unlike elements by 0.17 eV on average, or 0.06% (HSE06 by 0.16 eV and PBEsol by 0.24 eV), and by 0.3 at most. In a change of those from one species or surface to another it missed by 0.23 eV, or 25% of the changes' mean size. That met our own marks. It had no case like this one, with such a species on this sort of substrate, so these values' errors may be larger. The scale of Al, As and Ga is set in a metallic crystal, and carries over to other materials less well. On such scales r²SCAN's binding energies of gases were off from measurements by -0.1 to +0.1 eV for Sn, -1.2 to -0.3 eV for Ti, -1.1 to -0.3 eV for Cr, +0.3 to +0.4 eV for Fe and +0.2 to +0.9 eV for Co (at most 0.3%), and no other element was tested. A distance between such a line and another element's has that error too, and shifts between like compounds should be surer. On the molecules by which we chose the PAW files, r²SCAN's shifts differed on average from those of all-electron PySCF, whose whole core relaxes, by 0.15 eV for Al (6%; 6 molecules; 0.09 eV in the final-state part alone), 0.05 eV for C (1%; 10 molecules; 0.03 eV in the final-state part alone), 0.03 eV for O (2%; 8 molecules; 0.05 eV in the final-state part alone), 0.07 eV for As (3%; 3 molecules; 0.03 eV in the final-state part alone) and 0.04 eV for Ga (2%; 4 molecules; 0.29 eV in the final-state part alone). In tests on a few insulators and semiconductors, a line moved by 0.03 eV on average and 0.16 at most with the holes twice as far apart, at the same coverage (21 holes, in PBEsol); by 0.03 eV on average and 0.10 at most with a thicker slab (9 holes, in PBEsol); by 0.01 eV on average and 0.08 at most with a finer k-mesh (15 holes, in PBEsol); by 0.03 eV on average and 0.13 at most with a cutoff of 600 eV and exact projectors (9 holes, in r²SCAN). Between our thin slabs of one compound, the distance of the substrate's own lines from each other varies by up to about 0.4 eV (0.7 in SrTiO₃). No shift of a surface species from a free molecule was checked against measurements, and such a one also has the error of the face's vacuum level. The lines are for this coverage, and include the field of the species in the other cells. In three PBEsol tests outside metals, a quarter of the coverage moved a line by 0.14 to 0.37 eV, or 14 to 27% of the species' change to the vacuum level. A line also depends on its structure: bonds 0.02 Å shorter moved one molecule's Hf 4f by 0.22 eV.", "substrate": {"about": "Its own lines are of a hole on one atom near the clean slab's middle, which is only 5 Å under its outermost atoms, moved by their initial-state shifts to the mean of that element's atoms there.", "binding_energy_eV": {"Ga 2p3/2": {"r²SCAN": 1121.82, "HSE06": 1121.91, "PBEsol": 1121.65}, "As 3d5/2": {"r²SCAN": 45.8, "HSE06": 45.9, "PBEsol": 45.85}}, "electronic_permittivity_in_the_slab's_middle_in_r²SCAN": 10.1, "change_of_the_vacuum_level_from_the_clean_face's_in_r²SCAN_eV": 0.25}, "lines": [{"line": "Al 2p3/2", "atom": "Al1", "which_is": "Al in C2H6Al, bonded to 2 C, and to 2 O of the surface", "atoms_like_it_with_itself": 1, "bond_lengths_ang": {"C": [1.98, 1.98], "surface O": [1.76, 1.94]}, "height_over_the_clean_face's_outermost_heavy_atom_ang": 1.1, "binding_energy_eV": {"r²SCAN": 77.14, "HSE06": 77.08, "PBEsol": 77.05}, "shifts": [{"from": "free AlMe3's Al bonded to 3 C", "eV": {"r²SCAN": -2.2, "HSE06": -2.22, "PBEsol": -2.27}, "initial-state_part_in_r²SCAN_eV": -0.66, "final-state_part_in_r²SCAN_eV": -1.54}], "in_r²SCAN": {"bader_charge_without_and_with_the_hole_e": [2.37, 2.58], "species'_gain_of_bader_electrons_with_the_hole": 0.27, "correction_for_the_hole's_images_already_included_eV": 2.71}}, {"line": "C 1s", "atom": "C2", "which_is": "C in C2H6Al, bonded to 3 H and Al", "atoms_like_it_with_itself": 2, "bond_lengths_ang": {"H": [1.1, 1.1, 1.1], "Al": [1.98]}, "height_over_the_clean_face's_outermost_heavy_atom_ang": 2.0, "binding_energy_eV": {"r²SCAN": 287.51, "HSE06": 287.55, "PBEsol": 287.59}, "shifts": [{"from": "free AlMe3's C bonded to 3 H and Al", "eV": {"r²SCAN": -1.94, "HSE06": -1.93, "PBEsol": -1.95}, "initial-state_part_in_r²SCAN_eV": -0.65, "final-state_part_in_r²SCAN_eV": -1.29}], "in_r²SCAN": {"bader_charge_without_and_with_the_hole_e": [-0.66, -1.34], "species'_gain_of_bader_electrons_with_the_hole": 0.1, "range_of_the_like_atoms'_initial-state_shifts_from_this_one_eV": [0.0, 0.14], "correction_for_the_hole's_images_already_included_eV": 2.88}}, {"line": "O 1s", "atom": "O3", "which_is": "surface O bonded to H and Ga, and to Al of the species", "atoms_like_it_with_itself": 1, "bond_lengths_ang": {"H": [0.96], "Ga": [1.89], "species Al": [1.94]}, "height_over_the_clean_face's_outermost_heavy_atom_ang": 0.0, "binding_energy_eV": {"r²SCAN": 537.09, "HSE06": 537.07, "PBEsol": 537.02}, "in_r²SCAN": {"bader_charge_without_and_with_the_hole_e": [-1.37, -0.85], "correction_for_the_hole's_images_already_included_eV": 2.49}}, {"line": "O 1s", "atom": "O4", "which_is": "surface O bonded to Ga, and to Al of the species", "atoms_like_it_with_itself": 1, "bond_lengths_ang": {"Ga": [1.77], "species Al": [1.76]}, "height_over_the_clean_face's_outermost_heavy_atom_ang": -0.1, "binding_energy_eV": {"r²SCAN": 533.88, "HSE06": 533.82, "PBEsol": 534.0}, "in_r²SCAN": {"bader_charge_without_and_with_the_hole_e": [-1.41, -0.84], "correction_for_the_hole's_images_already_included_eV": 2.45}}], "agreement_of_the_functionals": {"shifts_whose_sign_they_agree_on": 2, "shifts_whose_sign_they_disagree_on": 0, "their_mean_span": "0.05 eV, or 2% of the shifts' mean size"}, "clean_face's_top_atoms'_binding_energies_in_r²SCAN_eV": ["O bonded to H and Ga, 0.0 Å deep: 535.69"], "structure": {"about": "In Å, with z along the outward normal. The atoms with lines are numbered, and the rest of the species and the slab's nearest atoms follow.", "cell_ang": [[11.98, 0.0, 0.0], [0.0, 11.295, 0.0], [0.0, 0.0, 25.0]], "atoms": ["Al1 0.00 0.00 0.00", "C2 0.03 1.75 0.91", "O3 -1.61 0.05 -1.08", "O4 1.32 -0.21 -1.14", "H 0.82 2.42 0.55", "H 0.22 1.63 1.99", "H -0.91 2.30 0.83", "C -0.35 -1.62 1.08", "H -1.09 -2.31 0.66", "H 0.56 -2.21 1.22", "H -0.71 -1.36 2.08", "H -2.32 -0.51 -0.75", "Ga 1.80 0.89 -2.44", "Ga -2.00 1.08 -2.62", "H 0.01 -2.43 -1.43", "H -0.10 3.39 -1.52", "As -0.04 2.49 -2.72", "H 3.89 -2.43 -1.41", "H -1.57 5.37 -0.55", "As 1.92 -0.41 -4.54", "O 1.82 5.30 -1.22", "H -4.12 -2.38 -1.45", "As -2.06 -0.41 -4.56", "H 2.23 5.58 -0.39"]}, "run_times": ["the ground state of a slab in VASP, in PBEsol and then r²SCAN, with its answer to a field (104 atoms): 1,111 s on 16 vCPUs (Intel Xeon).", "the ground state of a slab in VASP, in PBEsol and then r²SCAN and then HSE06 (104 atoms): 1,496 s on 16 vCPUs (Intel Xeon).", "a core hole of a slab in VASP, in PBEsol and then r²SCAN, 4 runs (104 atoms): 477 to 794 s each on 16 vCPUs (AMD EPYC, Intel Xeon).", "a core hole of a slab in VASP, in PBEsol and then r²SCAN and then HSE06, 4 runs (104 atoms): 959 to 1,633 s each on 16 vCPUs (AMD EPYC, Intel Xeon)."]}